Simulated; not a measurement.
{"property": "core-level binding energies and their shifts (XPS)", "surface": "bare Ni(111)", "species": "Mo(CO)6 (hexacarbonylmolybdenum), after a reaction on the surface. It is split into C5MoO5 (bonded to the surface's Ni) and CO (bonded to the surface's Ni). Within the adsorbate 1 Mo–C bond opened and 1 Mo–O bond formed.", "structure_from": "r²SCAN+rVV10 in our DFT code relaxed it, after a search with a learned potential. That search was for the whole adsorbate and met this product on the way, so other products may lie lower, and the barrier to it wasn't calculated. In that functional it lies at -3.93 eV from the clean slab and the free adsorbate.", "series": ["Core levels of the products of the adsorption of compounds of Mo on bare Ni(111), changing the ligands", "Core levels of the products of the adsorption of Mo(CO)6 on the close-packed faces of bare metals, changing the metal"], "slab": "The slab was cut from the bulk crystal, with 4 atomic layers. The lowest 2 are held at the bulk's places. Here its cell has 64 Ni, Mo, 6 C and 6 O in all, on 0.83 nm², which makes 1.20 of the added species per nm².", "definition": "A binding energy is the energy that takes one electron out of that atom's core shell, with the other electrons relaxed and the nuclei held, as in the main line of an X-ray photoelectron spectrum (XPS). It counts from the Fermi level. For a shift from a gas, the clean face's work function is added. A shift is this line less the other, so that a positive one is a higher binding energy. Its initial-state part is the change in the depth of the shell's Kohn–Sham level without a hole, and its final-state part is the rest, which is negative where the hole is better screened. Satellites, multiplets and vibrations are left out.", "method": "Plane-wave PAW DFT in VASP 6.6.1, in r²SCAN, RPBE and PBEsol, all on that one structure, with a cutoff of 450 eV, real-space projectors, Gaussian smearing of 0.15 eV, a shifted 3×3 mesh, and the Coulomb kernel cut off across the vacuum. The PAW files are Ni, Mo_sv, C and O. Each energy is the difference of two self-consistent total energies, with and without the hole (ΔSCF). The hole is spherical and has no spin, and the rest of the core is frozen. The runs are spin-polarised, with a free moment. The electron goes to the Fermi level. Our own classical correction, for a charge and its mirror image with the calculated dipole, takes out the repulsion of the hole's periodic images. Charges are Bader's, from critic2, and count the hole's own. They're only a rough guide to a shift, since a hole makes its atom's basin swell, and the border between two atoms of one element moves easily. So a species' gain of Bader electrons overstates what the hole draws from the slab, most of all where its atom is bonded to the surface. A bond here is a distance within about 0.4 Å of the sum of two covalent radii.", "scale": "The calculation gives only differences, so each functional is made to match one measured line of each element, which no shift depends on: Mo 3d5/2 at 227.9 eV from the Fermi level in molybdenum (as given by the X-Ray Data Booklet); O 1s at 539.9 eV in H2O gas (as given by Ozaki et al., 2016); C 1s at 290.84 eV in CH4 gas (as given by Wang and Chong, 2025); Ni 2p3/2 at 852.8 eV from the Fermi level in NiAl (as given by Hsu et al., 1988).", "known_errors": "Our lab check was on faces of metals, clean and with atoms or small molecules. r²SCAN missed 19 measured shifts of the substrate's own top atoms by 0.07 eV on average, or 20% of their mean size (RPBE by 0.06 eV and PBEsol by 0.06 eV), and by 0.1 at most, and had the right sign in 15 of the 15 of 0.2 eV or more. It missed 34 binding energies by 0.20 eV on average, or 0.05% (RPBE by 0.26 eV and PBEsol by 0.27 eV), and by 0.7 at most. In a change of those from one species or surface to another it missed by 0.29 eV, or 23% of the changes' mean size. That met our own marks. It had no case like this one, with such a species on this sort of substrate, so these values' errors may be larger. A transition metal's own line in a compound is less sure: r²SCAN missed 6 measured shifts of Ti, Cr, Fe and Co between gases by 0.45 eV on average, or 18% (HSE06 by 0.30 eV). The scale of Mo and Ni is set in a metallic crystal, and carries over to other materials less well. On such scales r²SCAN's binding energies of gases were off from measurements by -0.1 to +0.1 eV for Sn, -1.2 to -0.3 eV for Ti, -1.1 to -0.3 eV for Cr, +0.3 to +0.4 eV for Fe and +0.2 to +0.9 eV for Co (at most 0.3%), and no other element was tested. A distance between such a line and another element's has that error too, and shifts between like compounds should be surer. On the molecules by which we chose the PAW files, r²SCAN's shifts differed on average from those of all-electron PySCF, whose whole core relaxes, by 0.17 eV for Mo (3%; 4 molecules; 0.04 eV in the final-state part alone), 0.03 eV for O (2%; 8 molecules; 0.05 eV in the final-state part alone), 0.05 eV for C (1%; 10 molecules; 0.03 eV in the final-state part alone) and 0.08 eV for Ni (8%; 3 molecules; 0.23 eV in the final-state part alone). In tests on Al, Cu or Ru, a line moved by 0.02 eV on average and 0.07 at most with the holes twice as far apart, at the same coverage (6 holes, in PBEsol); by 0.01 eV on average and 0.02 at most with a finer k-mesh (6 holes, in PBEsol); by 0.04 eV on average and 0.14 at most with a cutoff of 600 eV and exact projectors (6 holes, in r²SCAN). At the top of a tall species the holes' distance moved one by 0.11 eV. No thicker slab of a metal was tested. No shift of a surface species from a free molecule was checked against measurements, and such a one also has the error of the face's vacuum level. The lines are for this coverage, and include the field of the species in the other cells. In three PBEsol tests outside metals, a quarter of the coverage moved a line by 0.14 to 0.37 eV, or 14 to 27% of the species' change to the vacuum level. A line also depends on its structure: bonds 0.02 Å shorter moved one molecule's Hf 4f by 0.22 eV.", "substrate": {"about": "Its own lines are of a hole in a supercell of 27 atoms of the bulk crystal, at the slab's calculated lattice. The scales' crystals have lattices of their own, so even a pure metal's line can differ a little from the one that sets its scale.", "binding_energy_eV": {"Ni 2p3/2": {"r²SCAN": 852.14, "RPBE": 852.08, "PBEsol": 852.1}}, "clean_face's_work_function_eV": {"r²SCAN": 4.94, "RPBE": 4.91, "PBEsol": 5.32}, "work_function_with_the_species_in_r²SCAN_eV": 5.57}, "lines": [{"line": "Mo 3d5/2", "atom": "Mo1", "which_is": "Mo in C5MoO5, bonded to 5 C and O, and to 3 Ni of the surface", "atoms_like_it_with_itself": 1, "bond_lengths_ang": {"C": [1.95, 2.03, 2.05, 2.24, 2.54], "O": [2.29], "surface Ni": [2.46, 2.6, 2.71]}, "height_over_the_clean_face's_outermost_heavy_atom_ang": 2.1, "binding_energy_eV": {"r²SCAN": 227.7, "RPBE": 227.65, "PBEsol": 227.61}, "shifts": [{"from": "free Mo(CO)6's Mo bonded to 6 C", "eV": {"r²SCAN": -2.21, "RPBE": -2.15, "PBEsol": -1.86}, "initial-state_part_in_r²SCAN_eV": 0.52, "final-state_part_in_r²SCAN_eV": -2.73}], "in_r²SCAN": {"bader_charge_without_and_with_the_hole_e": [1.35, 0.96], "species'_gain_of_bader_electrons_with_the_hole": 1.02, "moment_without_and_with_the_hole_muB": [0.23, 0.05], "correction_for_the_hole's_images_already_included_eV": 0.0}}, {"line": "O 1s", "atom": "O2", "which_is": "O in C5MoO5, bonded to C, and to Ni of the surface", "atoms_like_it_with_itself": 2, "bond_lengths_ang": {"C": [1.22], "surface Ni": [2.07]}, "height_over_the_clean_face's_outermost_heavy_atom_ang": 2.1, "binding_energy_eV": {"r²SCAN": 530.97, "RPBE": 530.93, "PBEsol": 531.04}, "shifts": [{"from": "free Mo(CO)6's O bonded to C", "eV": {"r²SCAN": -3.88, "RPBE": -3.73, "PBEsol": -3.43}, "initial-state_part_in_r²SCAN_eV": -0.75, "final-state_part_in_r²SCAN_eV": -3.13}], "in_r²SCAN": {"bader_charge_without_and_with_the_hole_e": [-1.12, -0.76], "species'_gain_of_bader_electrons_with_the_hole": 0.9, "range_of_the_like_atoms'_initial-state_shifts_from_this_one_eV": [0.0, 0.11], "correction_for_the_hole's_images_already_included_eV": 0.0}}, {"line": "C 1s", "atom": "C3", "which_is": "C in C5MoO5, bonded to O and Mo, and to 3 Ni of the surface", "atoms_like_it_with_itself": 3, "bond_lengths_ang": {"O": [1.22], "Mo": [2.24], "surface Ni": [1.92, 2.08, 2.24]}, "height_over_the_clean_face's_outermost_heavy_atom_ang": 1.6, "binding_energy_eV": {"r²SCAN": 285.22, "RPBE": 285.18, "PBEsol": 285.39}, "shifts": [{"from": "free Mo(CO)6's C bonded to O and Mo", "eV": {"r²SCAN": -3.24, "RPBE": -2.97, "PBEsol": -2.69}, "initial-state_part_in_r²SCAN_eV": -0.05, "final-state_part_in_r²SCAN_eV": -3.19}], "in_r²SCAN": {"bader_charge_without_and_with_the_hole_e": [0.5, -0.16], "species'_gain_of_bader_electrons_with_the_hole": 1.11, "correction_for_the_hole's_images_already_included_eV": 0.0}}, {"line": "C 1s", "atom": "C4", "which_is": "C in CO, bonded to O, and to 3 Ni of the surface", "atoms_like_it_with_itself": 1, "bond_lengths_ang": {"O": [1.18], "surface Ni": [1.92, 1.94, 1.95]}, "height_over_the_clean_face's_outermost_heavy_atom_ang": 1.4, "binding_energy_eV": {"r²SCAN": 285.23, "RPBE": 285.2, "PBEsol": 285.41}, "shifts": [{"from": "free Mo(CO)6's C bonded to O and Mo", "eV": {"r²SCAN": -3.23, "RPBE": -2.95, "PBEsol": -2.66}, "initial-state_part_in_r²SCAN_eV": -0.38, "final-state_part_in_r²SCAN_eV": -2.85}], "in_r²SCAN": {"bader_charge_without_and_with_the_hole_e": [0.71, 0.01], "species'_gain_of_bader_electrons_with_the_hole": 1.16, "correction_for_the_hole's_images_already_included_eV": 0.0}}, {"line": "O 1s", "atom": "O5", "which_is": "O in C5MoO5, bonded to C and Mo", "atoms_like_it_with_itself": 1, "bond_lengths_ang": {"C": [1.22], "Mo": [2.29]}, "height_over_the_clean_face's_outermost_heavy_atom_ang": 2.5, "binding_energy_eV": {"r²SCAN": 531.07, "RPBE": 531.05, "PBEsol": 531.19}, "shifts": [{"from": "free Mo(CO)6's O bonded to C", "eV": {"r²SCAN": -3.78, "RPBE": -3.61, "PBEsol": -3.28}, "initial-state_part_in_r²SCAN_eV": -0.89, "final-state_part_in_r²SCAN_eV": -2.89}], "in_r²SCAN": {"bader_charge_without_and_with_the_hole_e": [-1.15, -0.75], "species'_gain_of_bader_electrons_with_the_hole": 0.99, "correction_for_the_hole's_images_already_included_eV": 0.0}}, {"line": "O 1s", "atom": "O6", "which_is": "O in CO, bonded to C", "atoms_like_it_with_itself": 1, "bond_lengths_ang": {"C": [1.18]}, "height_over_the_clean_face's_outermost_heavy_atom_ang": 2.5, "binding_energy_eV": {"r²SCAN": 530.71, "RPBE": 530.71, "PBEsol": 530.81}, "shifts": [{"from": "free Mo(CO)6's O bonded to C", "eV": {"r²SCAN": -4.14, "RPBE": -3.95, "PBEsol": -3.66}, "initial-state_part_in_r²SCAN_eV": -1.15, "final-state_part_in_r²SCAN_eV": -2.99}], "in_r²SCAN": {"bader_charge_without_and_with_the_hole_e": [-1.07, -0.71], "species'_gain_of_bader_electrons_with_the_hole": 0.96, "correction_for_the_hole's_images_already_included_eV": 0.0}}, {"line": "C 1s", "atom": "C7", "which_is": "C in C5MoO5, bonded to O and Mo", "atoms_like_it_with_itself": 2, "bond_lengths_ang": {"O": [1.14], "Mo": [2.03]}, "height_over_the_clean_face's_outermost_heavy_atom_ang": 3.9, "binding_energy_eV": {"r²SCAN": 285.6, "RPBE": 285.38, "PBEsol": 285.57}, "shifts": [{"from": "free Mo(CO)6's C bonded to O and Mo", "eV": {"r²SCAN": -2.86, "RPBE": -2.77, "PBEsol": -2.51}, "initial-state_part_in_r²SCAN_eV": -0.21, "final-state_part_in_r²SCAN_eV": -2.65}], "in_r²SCAN": {"bader_charge_without_and_with_the_hole_e": [0.95, 0.29], "species'_gain_of_bader_electrons_with_the_hole": 0.93, "moment_without_and_with_the_hole_muB": [0.0, -0.14], "correction_for_the_hole's_images_already_included_eV": 0.0}}, {"line": "O 1s", "atom": "O8", "which_is": "O in C5MoO5, bonded to C", "atoms_like_it_with_itself": 2, "bond_lengths_ang": {"C": [1.14]}, "height_over_the_clean_face's_outermost_heavy_atom_ang": 4.9, "doubt": "The hole draws much of an electron from the slab, although it lies over 4 Å above the surface. That state may be weak in a spectrum, whose main line would then lie higher.", "binding_energy_eV": {"r²SCAN": 532.27, "RPBE": 532.14, "PBEsol": 532.21}, "shifts": [{"from": "free Mo(CO)6's O bonded to C", "eV": {"r²SCAN": -2.58, "RPBE": -2.52, "PBEsol": -2.26}, "initial-state_part_in_r²SCAN_eV": -0.25, "final-state_part_in_r²SCAN_eV": -2.33}], "in_r²SCAN": {"bader_charge_without_and_with_the_hole_e": [-1.11, -0.72], "species'_gain_of_bader_electrons_with_the_hole": 0.9, "correction_for_the_hole's_images_already_included_eV": -0.04}}, {"line": "Ni 2p3/2", "atom": "Ni9", "which_is": "surface Ni bonded to 9 Ni, and to 2 C and Mo of the species", "atoms_like_it_with_itself": 1, "bond_lengths_ang": {"Ni": "2.42 to 2.58", "species C": [2.08, 2.38], "species Mo": [2.6]}, "height_over_the_clean_face's_outermost_heavy_atom_ang": 0.1, "doubt": "The atom has a moment, so its measured line is split by the hole's spin, and this is only about the mean of those parts.", "binding_energy_eV": {"r²SCAN": 852.21, "RPBE": 852.15, "PBEsol": 852.18}, "shifts": [{"from": "the substrate's own line", "eV": {"r²SCAN": 0.07, "RPBE": 0.08, "PBEsol": 0.07}, "initial-state_part_in_r²SCAN_eV": -0.24, "final-state_part_in_r²SCAN_eV": 0.31}], "in_r²SCAN": {"bader_charge_without_and_with_the_hole_e": [0.08, 0.25], "moment_without_and_with_the_hole_muB": [0.53, -0.03], "correction_for_the_hole's_images_already_included_eV": 0.0}}, {"line": "Ni 2p3/2", "atom": "Ni10", "which_is": "surface Ni bonded to 9 Ni, and to O and C of the species", "atoms_like_it_with_itself": 2, "bond_lengths_ang": {"Ni": "2.43 to 2.50", "species O": [2.07], "species C": [2.24]}, "height_over_the_clean_face's_outermost_heavy_atom_ang": 0.1, "doubt": "The atom has a moment, so its measured line is split by the hole's spin, and this is only about the mean of those parts.", "binding_energy_eV": {"r²SCAN": 851.93, "RPBE": 851.85, "PBEsol": 851.87}, "shifts": [{"from": "the substrate's own line", "eV": {"r²SCAN": -0.21, "RPBE": -0.23, "PBEsol": -0.23}, "initial-state_part_in_r²SCAN_eV": -0.18, "final-state_part_in_r²SCAN_eV": -0.03}], "in_r²SCAN": {"bader_charge_without_and_with_the_hole_e": [0.22, 0.32], "moment_without_and_with_the_hole_muB": [0.77, -0.04], "correction_for_the_hole's_images_already_included_eV": 0.0}}, {"line": "Ni 2p3/2", "atom": "Ni11", "which_is": "surface Ni bonded to 9 Ni, and to C and Mo of the species", "atoms_like_it_with_itself": 2, "bond_lengths_ang": {"Ni": "2.42 to 2.50", "species C": [2.37], "species Mo": [2.71]}, "height_over_the_clean_face's_outermost_heavy_atom_ang": 0.1, "doubt": "The atom has a moment, so its measured line is split by the hole's spin, and this is only about the mean of those parts.", "binding_energy_eV": {"r²SCAN": 851.94, "RPBE": 851.86, "PBEsol": 851.88}, "shifts": [{"from": "the substrate's own line", "eV": {"r²SCAN": -0.21, "RPBE": -0.22, "PBEsol": -0.22}, "initial-state_part_in_r²SCAN_eV": -0.24, "final-state_part_in_r²SCAN_eV": 0.03}], "in_r²SCAN": {"bader_charge_without_and_with_the_hole_e": [0.04, 0.19], "moment_without_and_with_the_hole_muB": [0.74, -0.03], "range_of_the_like_atoms'_initial-state_shifts_from_this_one_eV": [0.0, 0.11], "correction_for_the_hole's_images_already_included_eV": 0.0}}, {"line": "Ni 2p3/2", "atom": "Ni12", "which_is": "surface Ni bonded to 9 Ni, and to C of the species", "atoms_like_it_with_itself": 6, "bond_lengths_ang": {"Ni": "2.44 to 2.54", "species C": [1.92]}, "height_over_the_clean_face's_outermost_heavy_atom_ang": 0.1, "doubt": "The atom has a moment, so its measured line is split by the hole's spin, and this is only about the mean of those parts.", "binding_energy_eV": {"r²SCAN": 852.21, "RPBE": 852.16, "PBEsol": 852.17}, "shifts": [{"from": "the substrate's own line", "eV": {"r²SCAN": 0.07, "RPBE": 0.08, "PBEsol": 0.07}, "initial-state_part_in_r²SCAN_eV": -0.41, "final-state_part_in_r²SCAN_eV": 0.48}], "in_r²SCAN": {"bader_charge_without_and_with_the_hole_e": [0.1, 0.26], "moment_without_and_with_the_hole_muB": [0.39, -0.04], "range_of_the_like_atoms'_initial-state_shifts_from_this_one_eV": [-0.07, 0.11], "correction_for_the_hole's_images_already_included_eV": 0.0}}], "agreement_of_the_functionals": {"shifts_whose_sign_they_agree_on": 10, "shifts_whose_sign_they_disagree_on": 0, "other_shifts_within_0.1_eV_of_zero_in_one_or_more": 2, "their_mean_span": "0.30 eV, or 14% of the shifts' mean size"}, "clean_face's_top_atoms'_binding_energies_in_r²SCAN_eV": ["Ni bonded to 9 Ni, 0.0 Å deep: 851.83", "Ni bonded to 12 Ni, 2.0 Å deep: 852.06"], "structure": {"about": "In Å, with z along the outward normal. The atoms with lines are numbered, and the rest of the species and the slab's nearest atoms follow.", "cell_ang": [[9.801, 0.0, 0.0], [-4.901, 8.488, 0.0], [0.0, 0.0, 21.0]], "atoms": ["Mo1 0.00 0.00 0.00", "O2 -0.86 -3.14 -0.03", "C3 -0.84 -2.01 -0.51", "C4 4.13 2.01 -0.74", "O5 -1.97 1.11 0.38", "O6 4.16 1.97 0.43", "C7 -0.09 -0.87 1.83", "O8 -0.10 -1.43 2.82", "Ni9 0.50 -1.54 -2.04", "Ni10 -0.76 -3.66 -2.03", "Ni11 1.66 0.58 -2.05", "Ni12 -1.94 -1.50 -2.00", "C 0.87 1.63 0.88", "O 1.35 2.50 1.44", "C 1.76 -0.82 -0.15", "O 2.83 -1.34 0.02", "C -2.03 1.28 -0.83", "Ni -3.22 0.60 -2.11", "Ni -2.00 2.73 -2.05", "Ni 2.92 2.70 -2.06", "Ni 5.35 2.72 -2.07", "Ni 4.16 0.61 -2.10", "Ni -0.81 0.68 -2.23", "Ni 2.97 -1.55 -2.04", "Ni 0.50 2.72 -2.09", "Ni 0.46 -2.93 -4.07", "Ni 1.69 -0.81 -4.08", "Ni -4.40 -1.54 -2.13", "Ni -0.77 -5.04 -4.08", "Ni -3.23 -3.66 -2.12", "Ni 1.72 -3.68 -2.14", "Ni 0.47 1.31 -4.12", "Ni 2.90 1.31 -4.10", "Ni -1.99 -2.91 -4.08", "Ni -0.76 -0.81 -4.11", "Ni -3.20 -0.81 -4.09", "Ni -2.02 1.33 -4.16", "Ni -5.64 -3.66 -2.11", "Ni 2.91 -2.92 -4.09", "Ni -3.21 -5.06 -4.09", "Ni 4.14 -0.80 -4.09"]}, "run_times": ["the ground state of a slab in VASP, in PBEsol and then RPBE and then r²SCAN (77 atoms): 6,762 s on 16 vCPUs (AMD EPYC).", "a core hole of a slab in VASP, in PBEsol and then RPBE and then r²SCAN, 12 runs (77 atoms): 5,145 to 8,647 s each on 16 vCPUs (AMD EPYC, Intel Xeon)."]}